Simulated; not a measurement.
{"formula": "NaMgF3", "space_group": "Cmcm", "property": "electric field gradients and quadrupole couplings", "method": {"name": "r²SCAN", "program": "dft", "known_error": "In our tests on 74 crystals, 83 quadrupole couplings of various elements lay typically 10% from the measured ones, and within 25% four times in five, though small ones can be far off."}, "notes": ["The gradients are for atoms at rest. Vzz is the tensor's principal value of largest size. A coupling is the size of eQVzz/h, for the isotope's tabulated quadrupole moment Q (Stone, IAEA, INDC(NDS)-0833, 2021). A site's number counts its element's sites in the structure's order.", "The remaining notes are on the crystal's structure and ground state.", "A real form can lie above another if it is made at high pressure or temperature. DFT can also misrank two forms, as r²SCAN puts rutile above anatase, and hcp Co above bcc.", "The gap of a halide in r²SCAN is typically 25 to 35% too narrow, by our tests."], "caution": "Some of these results are doubtful; see the notes after them.", "values": {"sites": {"Na": {"Vzz_1e21_V_per_m2": -0.33, "asymmetry": 0.45, "Vzz_axis": "along b", "isotope": "23Na", "quadrupole_coupling_size_MHz": 0.826, "highest_NQR_line_MHz": 0.427}, "Mg": {"Vzz_1e21_V_per_m2": 0.79, "asymmetry": 0.43, "isotope": "25Mg", "quadrupole_coupling_size_MHz": 3.82, "highest_NQR_line_MHz": 1.11}, "F1": {"Vzz_1e21_V_per_m2": -3.6, "asymmetry": 0.96}, "F2": {"Vzz_1e21_V_per_m2": -3.6, "asymmetry": 0.57}}}, "structure": {"cell": {"a": 2.987, "b": 9.963, "c": 7.326}, "sites": [["Na", "4c", 0, 0.2561, 0.25], ["Mg", "4a", 0, 0, 0], ["F", "4c", 0, 0.9282, 0.25], ["F", "8f", 0, 0.3728, 0.5578]], "relaxed_in": "r²SCAN", "starting_structure": "a calculated one from the Materials Project"}, "ground_state": {"method": "r²SCAN", "program": "dft", "energy_above_hull_meV_per_atom": 28, "magnetic_order": "none"}, "notes_on_the_results": {"notes": ["Where the asymmetry is near 1, Vzz's sign and axis say little.", "The remaining notes are on the crystal's structure and ground state.", "The crystal lies 28 meV per atom above another structure of this formula, a measured one (COD 9010943) in space group Pnma."]}, "run_times": {"this_property": ["r²SCAN single point with electric field gradients (10 atoms, 432 k-points): 10 s on 4 vCPUs (AMD EPYC)."]}}